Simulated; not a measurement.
{"formula": "NaCl", "space_group": "Fm-3m", "property": "sound speeds, the Debye temperature, and rough estimates of the thermal conductivity", "method": {"name": "Christoffel's equation for sound, starting from the crystal as relaxed in r²SCAN", "program": "dft", "run_in": "r²SCAN", "by_quantity": ["Debye temperature, longitudinal speed of sound, transverse speed of sound: r²SCAN, from the elastic constants"], "in_general": "The elastic constants, from strained cells in the ground state's own method, give the speeds and the Debye temperature. Cahill's model gives the conductivity of a glass, and Slack's formula a rough one for the crystal, with no scattering calculated and the anharmonicity guessed from Poisson's ratio. In our test on 51 measured crystals, with r²SCAN's elastic constants, Slack's was typically off by a factor of 2.6, either way. The ground state's own program gives the stresses. Our own scripts fit the elastic constants to them, and apply the published formulas."}, "values": {"longitudinal_sound_speed_of_a_polycrystal_in_km/s": 4.79, "shear_sound_speed_of_a_polycrystal_in_km/s": 2.79, "Debye_mean_of_the_sound_speeds_in_km/s": 3.07, "highest_sound_speed_in_any_direction_in_km/s": 5.2, "lowest_sound_speed_in_any_direction_in_km/s": 2.49, "acoustic_impedance_of_a_polycrystal_in_MRayl": 10.6, "Debye_temperature_from_the_elastic_constants_in_K": 326, "least_lattice_thermal_conductivity_at_300_K_by_Cahill's_model_in_W/(m_K)": 0.68, "lattice_thermal_conductivity_at_300_K_by_Slack's_formula_in_W/(m_K)": 8.9}, "structure": {"cell": {"a": 5.606}, "sites": [["Na", "4a", 0, 0, 0], ["Cl", "4b", 0.5, 0.5, 0.5]], "relaxed_in": "r²SCAN", "starting_structure": "a measured one from the Crystallography Open Database"}, "notes_on_the_results": {"notes": ["Sound, from the elastic constants by the DFT code's r²SCAN: in a polycrystal 4.79 km/s lengthwise and 2.79 in shear, from a bulk modulus of 27.7 GPa, a shear modulus of 17.2 GPa and a density of 2.20 g/cm³. Its acoustic impedance is 10.6 MRayl.", "The three waves' speeds in km/s are 5.20, 2.49 and 2.49 along a. Over all directions they range from 2.49 to 5.20.", "Debye temperature: 326 K, from a mean speed of 3.07 km/s, which is over the single crystal's directions and weights the slowest waves most.", "Cahill's model gives 0.68 W/(m K) at 300 K for the conductivity that its lattice would have as a glass, which is roughly the least that it could have.", "Slack's formula gives 8.9 W/(m K) at 300 K, for 2 atoms in the primitive cell and a Grüneisen parameter of 1.47, which is only guessed from Poisson's ratio, 0.24. No scattering of phonons was calculated."]}, "run_times": {"this_calculation": ["r²SCAN relaxation in a fixed cell for the elastic constants, 2 runs (2 atoms, 432 k-points, 1 step): 2 to 6 s each on 4 vCPUs (Intel Xeon)."]}}